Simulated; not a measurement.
{"formula": "C13H11ClO4", "space_group": "P-1", "property": "relaxed structure and formation energy", "method": {"name": "r²SCAN+rVV10", "program": "dft", "known_error": "On molecular and organic crystals with hydrogen in our tests, none with a Hubbard U, it put 14 formation energies 0.1 eV per atom below their measured enthalpies, and made volumes 5% too small, on average. Its competing phases and elements may have used any of our builds. Put on one zero, their energies agreed within 0.13 meV per atom in nine of ten, but about one magnetic run in fifty ended in another state."}, "notes": ["The hull is built from a list of measured and predicted phases of these elements, in the same method. Most of those were relaxed by a learned potential and then loosely by DFT, which in a few left the potential's cell as it was.", "The formation energy leaves out zero-point energy, which matters with so much hydrogen.", "The cohesive energy is relative to free atoms, and not to free molecules.", "An organic compound can lie far above the hull and still keep, since its bonds change only over high barriers.", "The groups are judged by their atoms' distances, and leave out bonds to metals.", "A label such as C1 counts that element's sites, in the structure's order.", "The formation energy is relative to graphite, H₂ molecules, O₂ molecules and Cl₂ molecules.", "Our list of phases has no other structure of this formula, so none was compared.", "In a crystal of molecules, the gap in r²SCAN+rVV10 was typically 35 to 45% narrower than by G₀W₀ in our tests."], "structure": {"cell": {"a": 3.948, "b": 10.6, "c": 13.647, "alpha": 96.12, "beta": 93.31, "gamma": 98.14}, "sites": [["C", "2i", 0.013, 0.1788, 0.1849], ["C", "2i", 0.0287, 0.7175, 0.9614], ["C", "2i", 0.0173, 0.7732, 0.2296], ["C", "2i", 0.0632, 0.1805, 0.0858], ["C", "2i", 0.0923, 0.7923, 0.4879], ["C", "2i", 0.0861, 0.8178, 0.5983], ["C", "2i", 0.1216, 0.8015, 0.1302], ["C", "2i", 0.13, 0.7231, 0.7616], ["C", "2i", 0.1684, 0.6188, 0.9122], ["C", "2i", 0.1882, 0.7165, 0.658], ["C", "2i", 0.2192, 0.6232, 0.8128], ["C", "2i", 0.3269, 0.6162, 0.6147], ["C", "2i", 0.4284, 0.5178, 0.6699], ["H", "2i", 0.004, 0.8714, 0.454], ["H", "2i", 0.0804, 0.2958, 0.5397], ["H", "2i", 0.065, 0.8611, 0.2802], ["H", "2i", 0.0875, 0.1, 0.2212], ["H", "2i", 0.1639, 0.1603, 0.3817], ["H", "2i", 0.1797, 0.106, 0.0459], ["H", "2i", 0.1694, 0.7036, 0.2567], ["H", "2i", 0.2509, 0.2694, 0.7732], ["H", "2i", 0.2391, 0.5401, 0.9493], ["H", "2i", 0.3477, 0.7821, 0.465], ["H", "2i", 0.3689, 0.6052, 0.5367], ["O", "2i", 0.0384, 0.2931, 0.9413], ["O", "2i", 0.3245, 0.8899, 0.1115], ["O", "2i", 0.365, 0.5254, 0.7681], ["O", "2i", 0.4312, 0.5714, 0.3623], ["Cl", "2i", 0.3685, 0.9691, 0.6413]], "relaxed_in": "r²SCAN+rVV10", "before_relaxation": {"source": "a measured one from the Crystallography Open Database", "space_group": "P-1", "cell": {"a": 4.12, "b": 10.711, "c": 13.842, "alpha": 97.45, "beta": 94.29, "gamma": 97.18}, "sites": [["C", "2i", 0.016, 0.1815, 0.186], ["C", "2i", 0.0304, 0.715, 0.955], ["C", "2i", 0.0348, 0.7637, 0.2217], ["C", "2i", 0.0667, 0.1851, 0.0893], ["C", "2i", 0.0884, 0.7956, 0.4903], ["C", "2i", 0.0881, 0.8216, 0.6005], ["C", "2i", 0.1274, 0.7929, 0.1246], ["C", "2i", 0.1319, 0.7245, 0.7597], ["C", "2i", 0.1732, 0.6199, 0.9055], ["C", "2i", 0.1897, 0.7191, 0.657], ["C", "2i", 0.223, 0.6263, 0.8086], ["C", "2i", 0.3283, 0.6215, 0.614], ["C", "2i", 0.4312, 0.5234, 0.6669], ["H", "2i", 0.0066, 0.8655, 0.4609], ["H", "2i", 0.0541, 0.2841, 0.5346], ["H", "2i", 0.0769, 0.8415, 0.2691], ["H", "2i", 0.0829, 0.1136, 0.217], ["H", "2i", 0.1398, 0.165, 0.3845], ["H", "2i", 0.166, 0.1205, 0.0536], ["H", "2i", 0.1656, 0.7004, 0.2435], ["H", "2i", 0.199, 0.2701, 0.7834], ["H", "2i", 0.2359, 0.5516, 0.9369], ["H", "2i", 0.3127, 0.7886, 0.4733], ["H", "2i", 0.3595, 0.6171, 0.5464], ["O", "2i", 0.0333, 0.2966, 0.9482], ["O", "2i", 0.3169, 0.879, 0.1087], ["O", "2i", 0.3728, 0.5297, 0.763], ["O", "2i", 0.4331, 0.564, 0.367], ["Cl", "2i", 0.358, 0.9679, 0.6459]]}}, "values": {"formation_energy_eV_per_atom": -0.305, "energy_above_hull_meV_per_atom": 222, "cohesive_energy_eV_per_atom": 5.08, "band_gap_eV": 2.49, "gap_is_direct": false, "least_direct_gap_eV": 2.84, "density_g_per_cm3": 1.58, "volume_Å3_per_atom": 9.67, "magnetic_order": "none", "covalent_groups_of_non_metals_per_formula_unit": {"C13H11ClO4": 1}, "dimensions_of_bonding": 0, "is_polar": false, "nearest_neighbours_Å": {"C–H": 1.08, "C–O": 1.2, "C–C": 1.36, "C–Cl": 1.84}, "neighbours": {"C1, C4, C9 and C12": "1 H at 1.08 Å and 2 C at 1.36 to 1.44 Å (C–C–C 118 to 122°)", "C2 and C11": "2 C at 1.38 to 1.40 Å and 1 O at 1.36 to 1.38 Å", "C3 and C5": "3 H at 1.09 to 1.10 Å and 1 C at 1.49 to 1.50 Å", "C6": "1 H at 1.09 Å, 2 C at 1.50 Å (C–C–C 117°) and 1 Cl at 1.84 Å", "C7 and C13": "2 O (1 at 1.20 to 1.22 and 1 at 1.37 to 1.38 Å) and 1 C at 1.44 to 1.49 Å", "C8 and C10": "3 C at 1.36 to 1.50 Å", "H1, H2, H3, H4, H5, H6, H7, H8, H9, H10 and H11": "1 C at 1.08 to 1.10 Å", "O1 and O3": "2 C at 1.36 to 1.38 Å (118 to 122° apart)", "O2 and O4": "1 C at 1.20 to 1.22 Å", "Cl": "1 C at 1.84 Å"}, "lowest_mixture_of_other_formulas": [{"formula": "(H3O)Cl·3H2O", "space_group": "P2_1", "share_of_atoms": 0.483, "formation_energy_eV_per_atom": -1.045, "structure_is_by_analogy": true}, {"formula": "C", "share_of_atoms": 0.431}, {"formula": "CH4", "space_group": "I-43m", "share_of_atoms": 0.086, "formation_energy_eV_per_atom": -0.258, "structure_is_from": "the Materials Project"}], "energy_above_that_mixture_meV_per_atom": 222}, "measured": ["Measured at 200 K: a = 4.120 Å, b = 10.711 Å, c = 13.842 Å, α = 97.45°, β = 94.29° and γ = 97.18° (Errington et al., Acta Crystallographica E, 2001; COD 2200799). The relaxed volume is 6.3% smaller. In the measured cell, the relaxed fractional coordinates put every atom but H within 0.17 Å of its measured place, and every H within 0.27 Å. A measured place of H is often rough, above all where it was found with X-rays, which hardly see H and put it too near the atom that it is bonded to."], "notes_on_the_results": {"notes": ["DFT reaches this structure both by itself and after a learned potential has taken the relaxation's first steps. No distortion of lower symmetry was looked for, except any that an order of spins or orbitals brings, so the crystal may be unstable against one.", "Its volume ends 6% smaller than in the measured structure from which it began. The calculation leaves out thermal and zero-point expansion.", "The strongest bonds, judged by their lengths, form separate C₁₃H₁₁O₄Cl groups, and the shortest contact between those is H–H at 2.33 Å. Between atoms other than H it is C–O at 3.24 Å.", "No moments survive from a start with parallel spins.", "The band gap is indirect, from the zone-boundary point k = (−0.5, 0.5, 0.5) to the zone-boundary point k = (0, 0.5, 0). The least direct gap lies at the zone-boundary point k = (0, 0.5, 0). Here k is in the reciprocal axes of the conventional cell."]}, "run_times": {"relaxation_and_ground_state": ["The learned potential PET-MAD, first guess at the structure, which DFT may not use (58 atoms): 31 s on 4 vCPUs (Intel Xeon).", "r²SCAN+rVV10 single point, 2 runs (58 atoms, spin-polarised): 14 s (16 k-points) and 16 s (20 k-points) on 16 vCPUs.", "r²SCAN+rVV10 relaxation, 4 runs (58 atoms): from 10 s (20 k-points, 2 steps) to 39 s (16 k-points, 16 steps) on 16 vCPUs, summing to 86 s.", "r²SCAN+rVV10 single point with band energies, 2 runs (58 atoms, 20 k-points): 13 s (bands at 72 k-points) and 25 s (bands at 29 k-points) on 16 vCPUs.", "Together these used 43 vCPU-minutes."]}}